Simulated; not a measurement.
{"formula": "Ti5Sn3B", "space_group": "P6_3/mcm", "property": "Mössbauer parameters", "of": {"nucleus": "119Sn"}, "method": {"name": "r²SCAN", "program": "dft", "known_error": "In our tests its isomer shifts missed 27 measured ones by 0.12 mm/s on average, and its splittings were typically a quarter off, and too large for tin(II)."}, "notes": ["The parameters are for atoms at rest. Velocities are for the γ ray of 23.87 keV. The splitting has the sign of eQVzz, for the excited level's tabulated quadrupole moment Q of −132 mb (Stone, IAEA, INDC(NDS)-0833, 2021).", "The isomer shift is against CaSnO₃ or SnO₂, from the density at the nucleus by a straight line that is fitted to the measured shifts of 27 sites. How well it ranks similar crystals hasn't been tested.", "Spin–orbit coupling is left out, which can move the gradients at and beside Sn. In our tests it moved some heavy elements' by next to nothing, and Bi's in Bi₂Se₃ by over half."], "structure": {"cell": {"a": 8.088, "c": 5.425}, "sites": [["Ti", "4d", "1/3", "2/3", 0], ["Ti", "6g", 0.2251, 0, 0.25], ["Sn", "6g", 0.6019, 0, 0.25], ["B", "2b", 0, 0, 0]], "relaxed_in": "r²SCAN", "starting_structure": "a guess, made by putting other elements into another crystal's structure, and relaxing or resizing it with learned potentials"}, "values": {"sites": {"Sn": {"isomer_shift_mm_per_s": 1.73, "quadrupole_splitting_mm_per_s": 1.36, "Vzz_1e21_V_per_m2": -15.4, "asymmetry": 0.6, "Vzz_axis": "at right angles to c"}}}, "ground_state": {"method": "r²SCAN", "program": "dft", "energy_above_hull_meV_per_atom": 0, "magnetic_order": "none"}, "notes_on_the_results": {"notes": ["By Löwdin's projections, Sn's valence shell holds 1.38 s and 3.22 p electrons, of which the p orbital along the axis of Vzz holds 1.18 electrons, and the two across it 1.02 each on average. These counts move charge from anions to cations, so they compare only between sites with like neighbours, and to about 0.03 electron. In our tests an imbalance of under 0.2 electron followed the gradient poorly. In a few test crystals an s electron was worth about +3.6 mm/s of shift, and a p electron −0.4."]}, "run_times": {"this_property": ["r²SCAN single point with electric field gradients (18 atoms, 768 k-points): 14 s on 16 vCPUs (AMD EPYC).", "r²SCAN single point with electric field gradients (18 atoms, 324 k-points): 24 s on 4 vCPUs (AMD EPYC).", "r²SCAN single point (18 atoms, 324 k-points): 33 s on 4 vCPUs (AMD EPYC).", "Together these used 7.5 vCPU-minutes."]}}